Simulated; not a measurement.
{"pair": "Ne–Te", "atomic_numbers": [10, 52], "series": ["Short-range repulsion between Ne and another atom", "Short-range repulsion between Te and another atom"], "about": "The energy of two neutral atoms as they're pushed together, over that of the separate atoms in the same method. It sets how an ion scatters and slows in plasma etching, sputtering and implantation. Each value is that of the lowest electronic state found with the nuclei at rest. A real collision can be too fast to stay in that state, and can eject electrons, and in a solid the neighbours change the last few eV.", "method": "All-electron calculations in PySCF, spin-unrestricted, with scalar relativity (spin-free X2C), Gaussian nuclei, density fitting and no spin–orbit coupling. The basis is Dyall's uncontracted all-electron triple-zeta one, to which we added even-tempered diffuse functions, and d and f functions in its gaps. It has no counterpoise correction. Of the functionals, r²SCAN is the main one, and only ωB97M-V has a term for dispersion.", "search": "At each distance r²SCAN searched the spins and the numbers of filled σ, π, δ and φ orbitals, in the like double-zeta basis, with real orbitals and the symmetry C2v. It moved one electron at a time, tried the neighbouring distances' configurations and orbitals, and tried opposite spins on the two atoms. The other methods ranked up to twelve of its configurations within 2 eV of its lowest, in that basis. Its own lowest few and each of theirs were then run in the triple-zeta basis, where each method gives its lowest. They all start from r²SCAN's orbitals, so they can miss a state that it puts higher or lacks, as where Hartree–Fock would part the two spins further, or slide into another of the same symmetry. No solution's stability was tested, so one may be a saddle point, and too high. For each free atom, up to eight within 2 eV were run in every method. A d-block atom was also run from every high-spin filling of its s and d orbitals, and of their hybrids. Under about 100 eV, Hartree–Fock then made a like search of its own for the pair, and gives the lower of its two results. MP2 and CCSD(T) weren't run on that search's states.", "correlated_methods": "CCSD(T) is unrestricted MP2 in the triple-zeta basis, plus the difference between CCSD(T) and MP2 in the double-zeta one, without its highest empty orbitals. For the pair it's the lowest over the configurations that are lowest in r²SCAN, ωB97M-V or MP2. A run with an amplitude over 0.6 has broken down, and isn't counted, for the pair or for an atom. CCSD(T) also needs the same Hartree–Fock determinant in both bases. So under 100 eV it isn't given where a jump in the difference between their MP2 correlation energies suggests otherwise, as at about 0.2% of points. MP2 and CCSD(T) correlate the outer 32 of the 62 electrons, and are given only at distances where a gap still lies between those and the rest. In MP2 tests of four heavy pairs that freeze shallow shells, that raised the repulsion by up to 4% at 20 to 110 eV, and by up to 16% at a few eV.", "formulas": "ZBL, Kr–C and Molière aren't calculations of this pair. They're the general screened Coulomb formulas that simulators of sputtering and implantation use, with the last two on Firsov's screening length, as in SDTrimSP's manual (Mutzke et al., report IPP 2019-02).", "numerical_checks": "A sample of 89 pairs was searched again, about twice as widely. Atoms with open d shells are the hardest to search, and there is one such atom in 39 of those pairs, and two in 14. Of the sample's 1845 distances, the second search was over 0.05 eV lower at 5 (at worst by 0.08 eV, for Mg–La at 2.2 Å, or 4% of its energy of 2.11 eV), and the first at 4 (at worst by 0.12 eV, for Br–Zr at 2 Å, or 7.1% of its energy of -1.67 eV). At 24 test geometries of 12 pairs, a much finer grid, exact integrals on the same density, and dropping fewer nearly dependent functions each moved r²SCAN's repulsion by at most 0.004 eV, and at most 0.7%.", "lab_check": "This sort of pair hasn't been checked against measurements, which we have only for pairs of noble gases. Pairs of noble gases missed our check against 26 curves of 14 pairs, which were fitted to the scattering of fast beams between 1954 and 1974, and mostly come from one review (Leonas, Sov. Phys. Usp. 15, 266 (1973)). At the middles of those curves, from 0.4 to 78 eV, r²SCAN's closest approach is off by a mean 5.4% (the mark was 5%, the signed mean is +3.7% and the worst 13%), CCSD(T)'s by 5.4% and the ZBL formula's by 9.7%. In its changes between pairs, of a mean 0.61 Å, r²SCAN is off by 21% (the mark was a third), with the right sign in 219 of the 222 over 0.1 Å.", "free_atoms_in_r²SCAN": {"Ne": {"spin": 0, "highest_filled_level_eV": -13.97}, "Te": {"spin": 2, "highest_filled_level_eV": -5.5}}, "energies_eV": [{"distance_Å": 0.2, "r²SCAN": 9388.5, "LDA": 9371.8, "PBE0": 9385.8, "ωB97M-V": 9389.7, "Hartree–Fock": 9399.3, "MP2": 9395.0, "CCSD(T)": 9395.5, "ZBL": 9424.2, "Kr–C": 9189.5, "Molière": 8926.9}, {"distance_Å": 0.25, "r²SCAN": 5782.4, "LDA": 5768.0, "PBE0": 5780.2, "ωB97M-V": 5783.2, "Hartree–Fock": 5791.2, "MP2": 5786.4, "CCSD(T)": 5787.0, "ZBL": 5826.8, "Kr–C": 5720.6, "Molière": 5679.0}, {"distance_Å": 0.3, "r²SCAN": 3826.0, "LDA": 3813.4, "PBE0": 3824.3, "ωB97M-V": 3826.9, "Hartree–Fock": 3834.2, "MP2": 3828.8, "CCSD(T)": 3829.5, "ZBL": 3812.0, "Kr–C": 3768.4, "Molière": 3858.4}, {"distance_Å": 0.35, "r²SCAN": 2668.8, "LDA": 2657.7, "PBE0": 2667.2, "ωB97M-V": 2669.7, "Hartree–Fock": 2676.8, "MP2": 2671.6, "CCSD(T)": 2672.2, "ZBL": 2600.6, "Kr–C": 2584.0, "Molière": 2744.2}, {"distance_Å": 0.4, "r²SCAN": 1907.8, "LDA": 1898.2, "PBE0": 1906.5, "ωB97M-V": 1908.8, "Hartree–Fock": 1915.2, "MP2": 1910.4, "CCSD(T)": 1911.0, "ZBL": 1833.2, "Kr–C": 1826.6, "Molière": 2016.4}, {"distance_Å": 0.45, "r²SCAN": 1378.8, "LDA": 1370.6, "PBE0": 1377.6, "ωB97M-V": 1379.6, "Hartree–Fock": 1384.9, "MP2": 1380.8, "CCSD(T)": 1381.2, "ZBL": 1326.9, "Kr–C": 1322.9, "Molière": 1517.1}, {"distance_Å": 0.5, "r²SCAN": 1013.1, "LDA": 1006.0, "PBE0": 1012.1, "ωB97M-V": 1013.7, "Hartree–Fock": 1018.5, "MP2": 1014.8, "CCSD(T)": 1015.1, "ZBL": 981.4, "Kr–C": 977.6, "Molière": 1161.7}, {"distance_Å": 0.6, "r²SCAN": 580.4, "LDA": 574.8, "PBE0": 579.6, "ωB97M-V": 580.9, "Hartree–Fock": 584.8, "MP2": 581.6, "CCSD(T)": 581.9, "ZBL": 565.2, "Kr–C": 560.5, "Molière": 707.1}, {"distance_Å": 0.7, "r²SCAN": 357.3, "LDA": 352.6, "PBE0": 356.5, "ωB97M-V": 357.7, "Hartree–Fock": 361.1, "MP2": 358.2, "CCSD(T)": 358.4, "ZBL": 342.9, "Kr–C": 338.2, "Molière": 445.2}, {"distance_Å": 0.8, "r²SCAN": 228.1, "LDA": 223.9, "PBE0": 227.5, "ωB97M-V": 228.5, "Hartree–Fock": 232.3, "MP2": 228.5, "CCSD(T)": 229.1, "ZBL": 216.2, "Kr–C": 212.1, "Molière": 286.8}, {"distance_Å": 0.9, "r²SCAN": 143.4, "LDA": 140.1, "PBE0": 143.0, "ωB97M-V": 143.7, "Hartree–Fock": 146.5, "MP2": 143.5, "CCSD(T)": 143.9, "ZBL": 140.4, "Kr–C": 137.0, "Molière": 187.9}, {"distance_Å": 1.0, "r²SCAN": 89.05, "LDA": 86.58, "PBE0": 88.76, "ωB97M-V": 89.22, "Hartree–Fock": 91.06, "MP2": 89.08, "CCSD(T)": 89.27, "ZBL": 93.43, "Kr–C": 90.56, "Molière": 124.7}, {"distance_Å": 1.1, "r²SCAN": 55.53, "LDA": 53.62, "PBE0": 55.35, "ωB97M-V": 55.65, "Hartree–Fock": 56.92, "MP2": 55.53, "CCSD(T)": 55.6, "ZBL": 63.44, "Kr–C": 60.93, "Molière": 83.57}, {"distance_Å": 1.2, "r²SCAN": 35.06, "LDA": 33.52, "PBE0": 34.95, "ωB97M-V": 35.13, "Hartree–Fock": 36.15, "MP2": 35.06, "CCSD(T)": 35.08, "ZBL": 43.85, "Kr–C": 41.56, "Molière": 56.49}, {"distance_Å": 1.3, "r²SCAN": 22.52, "LDA": 21.21, "PBE0": 22.45, "ωB97M-V": 22.54, "Hartree–Fock": 23.45, "MP2": 22.52, "CCSD(T)": 22.52, "ZBL": 30.8, "Kr–C": 28.66, "Molière": 38.45}, {"distance_Å": 1.4, "r²SCAN": 14.75, "LDA": 13.61, "PBE0": 14.7, "ωB97M-V": 14.73, "Hartree–Fock": 15.62, "MP2": 14.77, "CCSD(T)": 14.74, "ZBL": 21.95, "Kr–C": 19.94, "Molière": 26.33}, {"distance_Å": 1.5, "r²SCAN": 9.892, "LDA": 8.857, "PBE0": 9.847, "ωB97M-V": 9.827, "Hartree–Fock": 10.72, "MP2": 9.912, "CCSD(T)": 9.877, "ZBL": 15.85, "Kr–C": 13.97, "Molière": 18.12}, {"distance_Å": 1.6, "r²SCAN": 6.815, "LDA": 5.865, "PBE0": 6.772, "ωB97M-V": 6.714, "Hartree–Fock": 7.629, "MP2": 6.842, "CCSD(T)": 6.794, "ZBL": 11.59, "Kr–C": 9.846, "Molière": 12.53}, {"distance_Å": 1.8, "r²SCAN": 3.593, "LDA": 2.771, "PBE0": 3.542, "ωB97M-V": 3.43, "Hartree–Fock": 4.363, "MP2": 3.622, "CCSD(T)": 3.547, "ZBL": 6.407, "Kr–C": 4.958, "Molière": 6.057}, {"distance_Å": 2.0, "r²SCAN": 2.272, "LDA": 1.551, "PBE0": 2.206, "ωB97M-V": 2.06, "Hartree–Fock": 2.79, "MP2": 2.281, "CCSD(T)": 2.169, "ZBL": 3.682, "Kr–C": 2.533, "Molière": 2.964}, {"distance_Å": 2.2, "r²SCAN": 1.207, "LDA": 0.871, "PBE0": 1.226, "ωB97M-V": 1.222, "Hartree–Fock": 1.557, "MP2": 1.288, "CCSD(T)": 1.306, "ZBL": 2.184, "Kr–C": 1.308, "Molière": 1.465}, {"distance_Å": 2.4, "r²SCAN": 0.61, "LDA": 0.374, "PBE0": 0.634, "ωB97M-V": 0.619, "Hartree–Fock": 0.861, "MP2": 0.669, "CCSD(T)": 0.683, "ZBL": 1.329, "Kr–C": 0.682, "Molière": 0.731}, {"distance_Å": 2.6, "r²SCAN": 0.296, "LDA": 0.134, "PBE0": 0.32, "ωB97M-V": 0.303, "Hartree–Fock": 0.471, "MP2": 0.339, "CCSD(T)": 0.348, "ZBL": 0.826, "Kr–C": 0.358, "Molière": 0.367}, {"distance_Å": 2.8, "r²SCAN": 0.136, "LDA": 0.026, "PBE0": 0.157, "ωB97M-V": 0.14, "Hartree–Fock": 0.255, "MP2": 0.165, "CCSD(T)": 0.172, "ZBL": 0.521, "Kr–C": 0.189, "Molière": 0.185}, {"distance_Å": 3.0, "r²SCAN": 0.056, "LDA": -0.018, "PBE0": 0.073, "ωB97M-V": 0.059, "Hartree–Fock": 0.137, "MP2": 0.075, "CCSD(T)": 0.08, "ZBL": 0.333, "Kr–C": 0.1, "Molière": 0.094}, {"distance_Å": 3.25, "r²SCAN": 0.013, "LDA": -0.032, "PBE0": 0.025, "ωB97M-V": 0.015, "Hartree–Fock": 0.062, "MP2": 0.023, "CCSD(T)": 0.028, "ZBL": 0.193, "Kr–C": 0.046, "Molière": 0.041}], "closest_approach": {"about": "The turning point of a head-on collision with that energy in the centre-of-mass frame, by interpolating each method's energies.", "values": [{"energy_eV": 1, "distance_Å": {"r²SCAN": 2.257, "LDA": 2.157, "PBE0": 2.264, "ωB97M-V": 2.263, "Hartree–Fock": 2.35, "MP2": 2.28, "CCSD(T)": 2.286, "ZBL": 2.519, "Kr–C": 2.282, "Molière": 2.31}, "formulas'_errors_in_%_of_r²SCAN's_distance": {"ZBL": 11.6, "Kr–C": 1.1, "Molière": 2.3}, "of_the_methods_but_Hartree–Fock": {"spread_in_%_of_r²SCAN's_distance": 5.7, "against_ZBL": "all stop the atoms closer together"}}, {"energy_eV": 3, "distance_Å": {"r²SCAN": 1.877, "LDA": 1.776, "PBE0": 1.867, "ωB97M-V": 1.849, "Hartree–Fock": 1.97, "MP2": 1.879, "CCSD(T)": 1.864, "ZBL": 2.077, "Kr–C": 1.949, "Molière": 1.997}, "formulas'_errors_in_%_of_r²SCAN's_distance": {"ZBL": 10.7, "Kr–C": 3.8, "Molière": 6.4}, "of_the_methods_but_Hartree–Fock": {"spread_in_%_of_r²SCAN's_distance": 5.5, "against_ZBL": "all stop the atoms closer together"}}, {"energy_eV": 10, "distance_Å": {"r²SCAN": 1.497, "LDA": 1.471, "PBE0": 1.496, "ωB97M-V": 1.496, "Hartree–Fock": 1.52, "MP2": 1.498, "CCSD(T)": 1.497, "ZBL": 1.648, "Kr–C": 1.596, "Molière": 1.662}, "formulas'_errors_in_%_of_r²SCAN's_distance": {"ZBL": 10.1, "Kr–C": 6.6, "Molière": 11.0}, "of_the_methods_but_Hartree–Fock": {"spread_in_%_of_r²SCAN's_distance": 1.8, "against_ZBL": "all stop the atoms closer together"}}, {"energy_eV": 30, "distance_Å": {"r²SCAN": 1.235, "LDA": 1.224, "PBE0": 1.234, "ωB97M-V": 1.235, "Hartree–Fock": 1.242, "MP2": 1.235, "CCSD(T)": 1.235, "ZBL": 1.308, "Kr–C": 1.288, "Molière": 1.365}, "formulas'_errors_in_%_of_r²SCAN's_distance": {"ZBL": 5.9, "Kr–C": 4.3, "Molière": 10.6}, "of_the_methods_but_Hartree–Fock": {"spread_in_%_of_r²SCAN's_distance": 0.9, "against_ZBL": "all stop the atoms closer together"}}, {"energy_eV": 100, "distance_Å": {"r²SCAN": 0.976, "LDA": 0.97, "PBE0": 0.975, "ωB97M-V": 0.976, "Hartree–Fock": 0.98, "MP2": 0.976, "CCSD(T)": 0.976, "ZBL": 0.983, "Kr–C": 0.976, "Molière": 1.055}, "formulas'_errors_in_%_of_r²SCAN's_distance": {"ZBL": 0.7, "Kr–C": 0.0, "Molière": 8.1}, "of_the_methods_but_Hartree–Fock": {"spread_in_%_of_r²SCAN's_distance": 0.6, "against_ZBL": "all stop the atoms closer together"}}, {"energy_eV": 300, "distance_Å": {"r²SCAN": 0.739, "LDA": 0.735, "PBE0": 0.738, "ωB97M-V": 0.739, "Hartree–Fock": 0.742, "MP2": 0.739, "CCSD(T)": 0.739, "ZBL": 0.728, "Kr–C": 0.725, "Molière": 0.79}, "formulas'_errors_in_%_of_r²SCAN's_distance": {"ZBL": -1.4, "Kr–C": -1.8, "Molière": 6.9}, "of_the_methods_but_Hartree–Fock": {"spread_in_%_of_r²SCAN's_distance": 0.6, "against_ZBL": "all stop the atoms farther apart"}}, {"energy_eV": 1000, "distance_Å": {"r²SCAN": 0.502, "LDA": 0.501, "PBE0": 0.502, "ωB97M-V": 0.502, "Hartree–Fock": 0.503, "MP2": 0.502, "CCSD(T)": 0.503, "ZBL": 0.4968, "Kr–C": 0.4962, "Molière": 0.529}, "formulas'_errors_in_%_of_r²SCAN's_distance": {"ZBL": -1.1, "Kr–C": -1.2, "Molière": 5.4}, "of_the_methods_but_Hartree–Fock": {"spread_in_%_of_r²SCAN's_distance": 0.3, "against_ZBL": "all stop the atoms farther apart"}}, {"energy_eV": 3000, "distance_Å": {"r²SCAN": 0.3332, "LDA": 0.3327, "PBE0": 0.3332, "ωB97M-V": 0.3333, "Hartree–Fock": 0.3336, "MP2": 0.3334, "CCSD(T)": 0.3334, "ZBL": 0.3308, "Kr–C": 0.3297, "Molière": 0.3364}, "formulas'_errors_in_%_of_r²SCAN's_distance": {"ZBL": -0.7, "Kr–C": -1.1, "Molière": 0.9}, "of_the_methods_but_Hartree–Fock": {"spread_in_%_of_r²SCAN's_distance": 0.2, "against_ZBL": "all stop the atoms farther apart"}}]}, "momentum_transfer_cross_section": {"about": "The classical scattering integral of 1 − cos θ over the impact area, at that energy in the centre-of-mass frame, by our own quadrature. A calculated curve counts only where it's positive, so the pair's attraction is left out. The nuclear stopping is the energy that the moving atom loses to one at rest, integrated over the impact area, and so is that area times half its loss in a head-on collision. It's for the elements' mean masses, and leaves out electronic stopping.", "values": [{"energy_eV": 100, "area_Å²": {"r²SCAN": 3.44, "LDA": 3.4, "PBE0": 3.44, "ωB97M-V": 3.44, "Hartree–Fock": 3.47, "MP2": 3.44, "CCSD(T)": 3.44, "ZBL": 3.63, "Kr–C": 3.57, "Molière": 4.12}, "formulas'_errors_in_%_of_r²SCAN's_area": {"ZBL": 5.4, "Kr–C": 3.7, "Molière": 19.7}, "nuclear_stopping": {"Ne on Te": {"energy_in_the_laboratory_eV": 116, "eV_Å²": {"r²SCAN": 93.9, "ZBL": 99.0}}, "Te on Ne": {"energy_in_the_laboratory_eV": 732, "eV_Å²": {"r²SCAN": 594.0, "ZBL": 626.0}}}}, {"energy_eV": 300, "area_Å²": {"r²SCAN": 2.11, "LDA": 2.09, "PBE0": 2.1, "ωB97M-V": 2.11, "Hartree–Fock": 2.13, "MP2": 2.11, "CCSD(T)": 2.11, "ZBL": 2.06, "Kr–C": 2.04, "Molière": 2.42}, "formulas'_errors_in_%_of_r²SCAN's_area": {"ZBL": -2.3, "Kr–C": -3.2, "Molière": 14.7}, "nuclear_stopping": {"Ne on Te": {"energy_in_the_laboratory_eV": 347, "eV_Å²": {"r²SCAN": 173.0, "ZBL": 169.0}}, "Te on Ne": {"energy_in_the_laboratory_eV": 2197, "eV_Å²": {"r²SCAN": 1090.0, "ZBL": 1070.0}}}}, {"energy_eV": 1000, "area_Å²": {"r²SCAN": 1.03, "LDA": 1.02, "PBE0": 1.03, "ωB97M-V": 1.03, "Hartree–Fock": 1.03, "MP2": 1.03, "CCSD(T)": 1.03, "ZBL": 1.0, "Kr–C": 1.0, "Molière": 1.17}, "formulas'_errors_in_%_of_r²SCAN's_area": {"ZBL": -2.5, "Kr–C": -2.9, "Molière": 13.5}, "nuclear_stopping": {"Ne on Te": {"energy_in_the_laboratory_eV": 1158, "eV_Å²": {"r²SCAN": 281.0, "ZBL": 274.0}}, "Te on Ne": {"energy_in_the_laboratory_eV": 7323, "eV_Å²": {"r²SCAN": 1780.0, "ZBL": 1730.0}}}}, {"energy_eV": 3000, "area_Å²": {"r²SCAN": 0.483, "LDA": 0.481, "PBE0": 0.483, "ωB97M-V": 0.483, "Hartree–Fock": 0.484, "MP2": 0.483, "CCSD(T)": 0.484, "ZBL": 0.47, "Kr–C": 0.469, "Molière": 0.512}, "formulas'_errors_in_%_of_r²SCAN's_area": {"ZBL": -2.7, "Kr–C": -3.0, "Molière": 6.0}, "nuclear_stopping": {"Ne on Te": {"energy_in_the_laboratory_eV": 3474, "eV_Å²": {"r²SCAN": 396.0, "ZBL": 385.0}}, "Te on Ne": {"energy_in_the_laboratory_eV": 21970, "eV_Å²": {"r²SCAN": 2500.0, "ZBL": 2430.0}}}}]}, "electronic_states": {"about": "In r²SCAN. The screening is the energy as a share of the bare nuclei's repulsion. The spin is the excess of electrons with one spin over those with the other, or 2S. Where S² is well over S(S + 1), the determinant mixes several spin states, and its spin needn't be the true ground state's. Other methods' spins are given where their lowest configuration's differs. A dipole is positive if the second atom's end is. The next configuration's energy is over the lowest's, and is given only where one that was run lies within 1 eV. It has to differ in its numbers of σ, π, δ or φ electrons, or of doubly filled orbitals.", "values": [{"distance_Å": 0.2, "screening": 0.251, "electrons": "24 σ, 28 π, 10 δ", "spin": 2, "S²": 2.0, "highest_filled_level_eV": -2.08, "dipole_D": 1.6, "next_configuration_eV": 0.46, "starts_tried": 16}, {"distance_Å": 0.25, "screening": 0.193, "electrons": "25 σ, 28 π, 9 δ", "spin": 2, "S²": 2.0, "highest_filled_level_eV": -2.88, "dipole_D": 3.27, "next_configuration_eV": 0.24, "starts_tried": 16}, {"distance_Å": 0.3, "screening": 0.153, "electrons": "25 σ, 28 π, 9 δ", "spin": 2, "S²": 2.0, "highest_filled_level_eV": -2.21, "dipole_D": 1.18, "spin_in_other_methods": {"PBE0": 0, "ωB97M-V": 0, "Hartree–Fock": 0, "MP2": 0, "CCSD(T)": 0}, "next_configuration_eV": 0.32, "starts_tried": 10}, {"distance_Å": 0.35, "screening": 0.125, "electrons": "26 σ, 28 π, 8 δ", "spin": 0, "S²": 0.0, "highest_filled_level_eV": -5.08, "dipole_D": 1.94, "starts_tried": 6}, {"distance_Å": 0.4, "screening": 0.102, "electrons": "26 σ, 28 π, 8 δ", "spin": 0, "S²": 0.0, "highest_filled_level_eV": -5.31, "dipole_D": 1.65, "starts_tried": 5}, {"distance_Å": 0.45, "screening": 0.0829, "electrons": "26 σ, 28 π, 8 δ", "spin": 0, "S²": 0.0, "highest_filled_level_eV": -4.91, "dipole_D": 2.09, "starts_tried": 5}, {"distance_Å": 0.5, "screening": 0.0677, "electrons": "26 σ, 28 π, 8 δ", "spin": 0, "S²": 0.0, "highest_filled_level_eV": -4.58, "dipole_D": 2.49, "starts_tried": 5}, {"distance_Å": 0.6, "screening": 0.0465, "electrons": "26 σ, 28 π, 8 δ", "spin": 0, "S²": 0.0, "highest_filled_level_eV": -4.39, "dipole_D": 1.73, "starts_tried": 6}, {"distance_Å": 0.7, "screening": 0.0334, "electrons": "26 σ, 28 π, 8 δ", "spin": 0, "S²": 0.0, "highest_filled_level_eV": -4.34, "dipole_D": -1.88, "starts_tried": 6}, {"distance_Å": 0.8, "screening": 0.0244, "electrons": "26 σ, 28 π, 8 δ", "spin": 0, "S²": 0.0, "highest_filled_level_eV": -5.13, "dipole_D": -4.98, "starts_tried": 8}, {"distance_Å": 0.9, "screening": 0.0172, "electrons": "26 σ, 28 π, 8 δ", "spin": 0, "S²": 0.0, "highest_filled_level_eV": -5.61, "dipole_D": -4.09, "starts_tried": 7}, {"distance_Å": 1.0, "screening": 0.0119, "electrons": "26 σ, 28 π, 8 δ", "spin": 0, "S²": 0.0, "highest_filled_level_eV": -5.2, "dipole_D": -4.03, "starts_tried": 7}, {"distance_Å": 1.1, "screening": 0.00816, "electrons": "26 σ, 28 π, 8 δ", "spin": 0, "S²": 0.0, "highest_filled_level_eV": -5.04, "dipole_D": -4.07, "starts_tried": 7}, {"distance_Å": 1.2, "screening": 0.00562, "electrons": "26 σ, 28 π, 8 δ", "spin": 0, "S²": 0.0, "highest_filled_level_eV": -4.99, "dipole_D": -4.01, "starts_tried": 7}, {"distance_Å": 1.3, "screening": 0.00391, "electrons": "26 σ, 28 π, 8 δ", "spin": 0, "S²": 0.0, "highest_filled_level_eV": -5.0, "dipole_D": -3.84, "starts_tried": 7}, {"distance_Å": 1.4, "screening": 0.00276, "electrons": "26 σ, 28 π, 8 δ", "spin": 0, "S²": 0.0, "highest_filled_level_eV": -5.05, "dipole_D": -3.59, "starts_tried": 7}, {"distance_Å": 1.5, "screening": 0.00198, "electrons": "26 σ, 28 π, 8 δ", "spin": 0, "S²": 0.0, "highest_filled_level_eV": -5.11, "dipole_D": -3.28, "starts_tried": 7}, {"distance_Å": 1.6, "screening": 0.00146, "electrons": "26 σ, 28 π, 8 δ", "spin": 0, "S²": 0.0, "highest_filled_level_eV": -5.19, "dipole_D": -2.94, "starts_tried": 7}, {"distance_Å": 1.8, "screening": 0.000864, "electrons": "26 σ, 28 π, 8 δ", "spin": 0, "S²": 0.0, "highest_filled_level_eV": -5.35, "dipole_D": -2.27, "next_configuration_eV": 0.79, "starts_tried": 7}, {"distance_Å": 2.0, "screening": 0.000607, "electrons": "26 σ, 28 π, 8 δ", "spin": 0, "S²": 0.0, "highest_filled_level_eV": -5.49, "dipole_D": -1.68, "spin_in_other_methods": {"Hartree–Fock": 2}, "next_configuration_eV": 0.05, "starts_tried": 10}, {"distance_Å": 2.2, "screening": 0.000355, "electrons": "27 σ, 27 π, 8 δ", "spin": 2, "S²": 2.01, "highest_filled_level_eV": -5.24, "dipole_D": -1.36, "next_configuration_eV": 0.54, "starts_tried": 11}, {"distance_Å": 2.4, "screening": 0.000195, "electrons": "27 σ, 27 π, 8 δ", "spin": 2, "S²": 2.01, "highest_filled_level_eV": -5.31, "dipole_D": -0.93, "next_configuration_eV": 0.58, "starts_tried": 11}, {"distance_Å": 2.6, "screening": 0.000103, "electrons": "27 σ, 27 π, 8 δ", "spin": 2, "S²": 2.01, "highest_filled_level_eV": -5.37, "dipole_D": -0.61, "next_configuration_eV": 0.34, "starts_tried": 11}, {"distance_Å": 2.8, "screening": 5.08e-05, "electrons": "27 σ, 27 π, 8 δ", "spin": 2, "S²": 2.01, "highest_filled_level_eV": -5.42, "dipole_D": -0.39, "next_configuration_eV": 0.2, "starts_tried": 11}, {"distance_Å": 3.0, "screening": 2.25e-05, "electrons": "27 σ, 27 π, 8 δ", "spin": 2, "S²": 2.01, "highest_filled_level_eV": -5.45, "dipole_D": -0.24, "next_configuration_eV": 0.11, "starts_tried": 11}, {"distance_Å": 3.25, "screening": 5.5e-06, "electrons": "27 σ, 27 π, 8 δ", "spin": 2, "S²": 2.01, "highest_filled_level_eV": -5.47, "dipole_D": -0.13, "next_configuration_eV": 0.06, "starts_tried": 11}]}, "convergence_with_the_basis": [{"distance_Å": 0.35, "r²SCAN_eV": {"double_zeta": 2697.8, "triple_zeta": 2668.8, "quadruple_zeta": 2664.0}, "triple_over_quadruple_in_%": 0.2}, {"distance_Å": 0.7, "r²SCAN_eV": {"double_zeta": 362.9, "triple_zeta": 357.3, "quadruple_zeta": 356.5}, "triple_over_quadruple_in_%": 0.2}, {"distance_Å": 1.2, "r²SCAN_eV": {"double_zeta": 35.46, "triple_zeta": 35.06, "quadruple_zeta": 35.01}, "triple_over_quadruple_in_%": 0.2}, {"distance_Å": 1.8, "r²SCAN_eV": {"double_zeta": 3.664, "triple_zeta": 3.593, "quadruple_zeta": 3.579}, "triple_over_quadruple_in_%": 0.4}], "against_VASP": {"about": "How close VASP's PAW files can come. These are other runs than those above: r²SCAN without spin and with Fermi smearing of 0.3 eV, for the pair and its atoms, so that both codes treat spin and occupations alike. The values are free energies. VASP had its PBE-made files, a cubic box of 11 Å and the stated cutoff. Its error is against PySCF with all electrons, and includes those of its frozen cores, its overlapping spheres, its cutoff and its box, and that of PySCF's basis. The box's reached 3.5% in tests with Cs, at 3 eV. VASP's error is given as a percentage only where the all-electron repulsion is over 3 eV. A null is a run that didn't converge or finish, as VASP's may not where its spheres overlap far.", "values": [{"distance_Å": 0.8, "all_electrons_eV": 228.1, "VASP_eV": {"Ne and Te at 400 eV": 104.8, "Ne_GW and Te_sv_GW at 900 eV": 245.3}, "error_in_%": {"Ne and Te at 400 eV": -54.1, "Ne_GW and Te_sv_GW at 900 eV": 7.5}}, {"distance_Å": 0.9, "all_electrons_eV": 143.4, "VASP_eV": {"Ne and Te at 400 eV": 69.19, "Ne_GW and Te_sv_GW at 900 eV": 146.0}, "error_in_%": {"Ne and Te at 400 eV": -51.7, "Ne_GW and Te_sv_GW at 900 eV": 1.8}}, {"distance_Å": 1.0, "all_electrons_eV": 89.02, "VASP_eV": {"Ne and Te at 400 eV": 48.71, "Ne_GW and Te_sv_GW at 900 eV": 90.19}, "error_in_%": {"Ne and Te at 400 eV": -45.3, "Ne_GW and Te_sv_GW at 900 eV": 1.3}}, {"distance_Å": 1.1, "all_electrons_eV": 55.5, "VASP_eV": {"Ne and Te at 400 eV": 35.88, "Ne_GW and Te_sv_GW at 900 eV": 56.73}, "error_in_%": {"Ne and Te at 400 eV": -35.4, "Ne_GW and Te_sv_GW at 900 eV": 2.2}}, {"distance_Å": 1.2, "all_electrons_eV": 35.03, "VASP_eV": {"Ne and Te at 400 eV": 26.75, "Ne_GW and Te_sv_GW at 900 eV": 35.83}, "error_in_%": {"Ne and Te at 400 eV": -23.7, "Ne_GW and Te_sv_GW at 900 eV": 2.3}}, {"distance_Å": 1.3, "all_electrons_eV": 22.49, "VASP_eV": {"Ne and Te at 400 eV": 19.63, "Ne_GW and Te_sv_GW at 900 eV": 22.85}, "error_in_%": {"Ne and Te at 400 eV": -12.7, "Ne_GW and Te_sv_GW at 900 eV": 1.6}}, {"distance_Å": 1.4, "all_electrons_eV": 14.72, "VASP_eV": {"Ne and Te at 400 eV": 13.99, "Ne_GW and Te_sv_GW at 900 eV": 14.87}, "error_in_%": {"Ne and Te at 400 eV": -5.0, "Ne_GW and Te_sv_GW at 900 eV": 1.0}}, {"distance_Å": 1.5, "all_electrons_eV": 9.856, "VASP_eV": {"Ne and Te at 400 eV": 9.745, "Ne_GW and Te_sv_GW at 900 eV": 9.919}, "error_in_%": {"Ne and Te at 400 eV": -1.1, "Ne_GW and Te_sv_GW at 900 eV": 0.6}}, {"distance_Å": 1.6, "all_electrons_eV": 6.769, "VASP_eV": {"Ne and Te at 400 eV": 6.766, "Ne_GW and Te_sv_GW at 900 eV": 6.799}, "error_in_%": {"Ne and Te at 400 eV": -0.1, "Ne_GW and Te_sv_GW at 900 eV": 0.4}}, {"distance_Å": 1.8, "all_electrons_eV": 3.483, "VASP_eV": {"Ne and Te at 400 eV": 3.475, "Ne_GW and Te_sv_GW at 900 eV": 3.486}, "error_in_%": {"Ne and Te at 400 eV": -0.2, "Ne_GW and Te_sv_GW at 900 eV": 0.1}}, {"distance_Å": 2.0, "all_electrons_eV": 1.979, "VASP_eV": {"Ne and Te at 400 eV": 1.968, "Ne_GW and Te_sv_GW at 900 eV": 1.976}}]}, "run_times": ["a free atom's levels in PySCF, in r²SCAN and then Hartree–Fock, to choose its frozen core, 2 runs (1 atoms): 2 to 5 s each on 16 vCPUs (AMD EPYC).", "all-electron runs of a free atom in PySCF: a search of its configurations in r²SCAN, and then LDA, PBE0, ωB97M-V, Hartree–Fock, MP2 and CCSD(T), 2 runs (1 atoms): 15 to 182 s each on 16 vCPUs (AMD EPYC).", "all-electron runs of the pair at each distance in PySCF: a search of its configurations in r²SCAN, and then LDA, PBE0, ωB97M-V, Hartree–Fock, MP2 and CCSD(T) (2 atoms): 1,860 s on 32 vCPUs (Intel Xeon).", "a search of the pair's configurations, in all-electron Hartree–Fock in PySCF (2 atoms): 400 s on 16 vCPUs (AMD EPYC).", "all-electron r²SCAN single points without spin in PySCF, of the pair and its atoms (2 atoms): 34 s on 16 vCPUs (AMD EPYC)."]}